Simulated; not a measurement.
{"formula": "Hf3N4", "space_group": "C2/m", "property": "point defect", "of": {"defect": "Sc on Hf's site", "site": ["Hf", "4i", 0.2272, 0, 0.7262]}, "method": {"name": "HSE06 supercell at one k-point, with the atoms held where r²SCAN left them after a search in PBEsol, and corrected for its size", "program": "VASP 6.6.1, with our DFT code for the band gap and the permittivities, and pydefect 0.10.1 for the correction"}, "notes": ["Where Sc has a partly filled d or f shell, its levels are less sure, since its structures and spins come from semilocal functionals, and a hybrid too can misplace such a shell.", "Only the nearest neighbours are listed, so longer bonds may be left out.", "A shallow level's depth isn't the hybrid's own, since the model takes its mass and permittivity from the study in r²SCAN.", "The remaining notes are on the crystal's structure and ground state.", "The gap in r²SCAN is typically 20 to 30% too narrow, by our tests."], "caution": "Some of these results are doubtful; see the notes after them.", "structure": {"cell": {"a": 10.579, "b": 3.201, "c": 5.631, "beta": 105.48}, "sites": [["Hf", "2a", 0, 0, 0], ["Hf", "4i", 0.2272, 0, 0.7262], ["N", "4i", 0.1547, 0, 0.3401], ["N", "4i", 0.3799, 0, 0.1098]], "relaxed_in": "r²SCAN", "starting_structure": "a calculated one from the Open Quantum Materials Database"}, "values": {"host_band_gap_eV": 1.89, "stable_charges": [0, -1], "transition_levels": [{"charges": "0/-1", "above_valence_band_eV": 0.0, "below_conduction_band_eV": 1.89, "kind": "shallow acceptor"}]}, "ground_state": {"method": "r²SCAN", "program": "our DFT code", "energy_above_hull_meV_per_atom": 0, "magnetic_order": "none"}, "notes_on_the_results": {"notes": ["Charges from +1 to −1 were calculated, in a supercell of 63 atoms whose images lie 9.6 Å apart. There, at one mean-value k-point, away from Γ, VASP relaxed ten defect structures with PBEsol, and then, with r²SCAN, the best at each charge that the defect held. A relaxation stops, often at its first step in the second functional, once it is predicted to gain under 4 meV more in the first or 8 meV in the second, and that gain is counted. One that runs out of steps may have up to 50 meV left. The size correction (after Kumagai and Oba) uses a static permittivity of 31 to 64 by axis. Of two sites it is on the one that is lowest at a charge of −1, by 0.01 eV in PBEsol. Its other charges were started only there, and on another site its levels may differ.", "VASP then ran HSE06 on two of the defect's structures and on the perfect cell, with the atoms held. Those are the states that were stable in r²SCAN or might become so, with any other spin that lay lowest in PBEsol but that neither of the two could hold, and the hybrid hasn't tested any other charge. The valence-band top is the perfect cell's highest level, moved by r²SCAN's step from its k-point to the true top, and the gap of 1.9 eV is HSE06's by our DFT code. These values leave out spin–orbit coupling, which hardly changes the ground state's gap.", "As the Fermi level rises through the gap, the defect's charge goes from 0 to −1. (0/−1) is shallow: no deeper state of its hole was found, and a hydrogen-like model with a calculated band mass of 0.71 free-electron masses binds it by under 0.01 eV. No positive state was found to be stable in the gap.", "Counting from the valence-band top, the study from r²SCAN's energies, in the same gap, has (0/−1) shallow, under 0.01 eV from the valence-band top by a hydrogen-like model.", "At a charge of −1, it has 6 N at 2.14 to 2.35 Å, where Hf had 6 N at 2.10 to 2.33 Å.", "In HSE06 some of the charge is in a band at a charge of 0, so that state is left out.", "These further numbers aren't settled. A state at a charge of 0 isn't counted, since some of the charge is in a band. If it is counted, then by HSE06's own states, at 0 and −1, (0/−1) lies 0.10 eV above the valence-band top. The energy of so spread a hole depends on the cell. At its one k-point, the perfect crystal's highest filled level lies 0.14 eV below the valence-band top, and the hole gains up to 0.16 eV by exchange with itself."], "on_the_method": {"known_error": "Only two deep acceptors' levels were checked, which were 0.06 and 0.13 eV deeper than measured."}}, "run_times": {"this_property": ["Our DFT code, r²SCAN single point (7 atoms, 108 k-points): 7 s on 4 vCPUs (Intel Xeon).", "Our DFT code, HSE06 single point with band energies (7 atoms, 196 k-points, bands at 4 k-points): 2.3 min on 16 vCPUs (Intel Xeon).", "Our DFT code, r²SCAN single point with band energies (7 atoms, 225 k-points, bands at 4 k-points): 10 s on 4 vCPUs (Intel Xeon).", "Our DFT code, r²SCAN DFPT Γ-point phonons, permittivity and Born charges with their ground state (7 atoms, 240 k-points, further k-points of its own for the field's response): 59 s on 16 vCPUs (AMD EPYC).", "pydefect, finite-size charge corrections, 12 runs: 2 to 3 s each on 4 vCPUs, summing to 29 s.", "Its runs, timed or not, include those on the perfect crystal, and the semilocal search for the defect's structures."]}}